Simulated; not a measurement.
{"series": "The resistance of grain boundaries in Pt (fcc): symmetric tilt about [1-10]", "what_changes": "the tilt angle, which is 0° on (001). A member keeps its usual name, which may be another description of the same boundary.", "about": "These values are gathered from the members' own records, and the series may have further members that aren't given here. A pair of members is compared in the methods that have both. The methods disagree on it if two put it in opposite orders, each by more than any stated margin, and it's otherwise too close to tell if one is within that margin. Signs are counted likewise. A percentage is null where the mean size is within the margin. Agreement between methods doesn't show that they're right.", "quantities": [{"quantity": "the specific resistance at 300 K, in fΩ m²", "methods_and_checks": ["The resistance leaves out the perfect crystals' ballistic one. This method missed its lab check. As a share of what measured polycrystals show for each boundary crossed, which is itself uncertain by up to twofold, the median resistance of clean coincidence boundaries was about 90% in Al, 20% in Cu and 20% in Ni. Against less certain measurements it was about 50% in Au and 80% in Mo. Aluminium's coherent twin resisted 9 times as much as in its one measurement, in each of two programs. Earlier studies by this method missed too, as real boundaries in bulk metals resisted more than the calculated ones."], "members": [{"member": "Σ83 (119)[1-10] symmetric tilt boundary, at 17.9°"}, {"member": "Σ51 (117)[1-10] symmetric tilt boundary, at 22.8°"}, {"member": "Σ27 (115)[1-10] symmetric tilt boundary, at 31.6°"}, {"member": "Σ9 (114)[1-10] symmetric tilt boundary, at 38.9°"}, {"member": "Σ11 (113)[1-10] symmetric tilt boundary, at 50.5°"}, {"member": "Σ33 (225)[1-10] symmetric tilt boundary, at 59.0°"}, {"member": "Σ67 (337)[1-10] symmetric tilt boundary, at 62.4°"}, {"member": "Σ3 (112)[1-10] symmetric tilt boundary, at 70.5°"}, {"member": "Σ43 (335)[1-10] symmetric tilt boundary, at 80.6°"}, {"member": "Σ17 (223)[1-10] symmetric tilt boundary, at 86.6°"}, {"member": "Σ99 (557)[1-10] symmetric tilt boundary, at 90.6°"}, {"member": "Σ17 (334)[1-10] symmetric tilt boundary, at 93.4°"}, {"member": "Σ3 (111)[1-10] symmetric tilt boundary, at 109.5°"}, {"member": "Σ11 (332)[1-10] symmetric tilt boundary, at 129.5°"}, {"member": "Σ59 (553)[1-10] symmetric tilt boundary, at 134.0°"}, {"member": "Σ9 (221)[1-10] symmetric tilt boundary, at 141.1°"}, {"member": "Σ19 (331)[1-10] symmetric tilt boundary, at 153.5°"}, {"member": "Σ33 (441)[1-10] symmetric tilt boundary, at 159.9°"}, {"member": "Σ51 (551)[1-10] symmetric tilt boundary, at 163.9°"}, {"member": "Σ99 (771)[1-10] symmetric tilt boundary, at 168.5°"}]}]}